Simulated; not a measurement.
{"formula": "SrSnSe2", "space_group": "P4/mmm", "property": "band gap under pressure", "method": {"name": "r²SCAN+rVV10, from cells of slightly less and more volume with the shape and atoms relaxed, at 0 K", "program": "dft", "known_error": "In our tests of r²SCAN on nine mostly stiff crystals without moments, the gap's dE/d ln V was on average 1.0 eV from the measured one and its dE/dP 7 meV per GPa, though a soft crystal's error per GPa can be many times that."}, "notes": ["The remaining notes are on the crystal's structure and ground state.", "With spin–orbit coupling a gap in r²SCAN+rVV10 is usually too narrow, so it needn't be nearer the real one than the gap without."], "caution": "Some of these results are doubtful; see the notes after them.", "structure": {"cell": {"a": 4.33, "c": 6.123}, "sites": [["Sr", "1a", 0, 0, 0], ["Sn", "1d", 0.5, 0.5, 0.5], ["Se", "1b", 0, 0, 0.5], ["Se", "1c", 0.5, 0.5, 0]], "relaxed_in": "r²SCAN+rVV10", "starting_structure": "a calculated one, made by putting other elements into a structure from the Materials Project or the Crystallography Open Database and relaxing it with the learned potential PET-OMat"}, "values": {"gap_slope_with_pressure_meV_per_GPa": -70.1, "gap_slope_with_log_volume_eV": 3.57, "least_direct_gap_slope_with_log_volume_eV": 3.57, "hydrostatic_bulk_modulus_GPa": 50.9}, "ground_state": {"method": "r²SCAN+rVV10", "program": "dft", "energy_above_hull_meV_per_atom": 29, "band_gap_eV": 0.12, "band_gap_with_spin_orbit_eV": 0.0, "magnetic_order": "none"}, "notes_on_the_results": {"notes": ["With 1% less and more volume (steps of 0.01 in ln V), and the shape and atoms relaxed, the pressure changes by +0.52 and −0.50 GPa, which is a bulk modulus of 50.9 GPa. Each 1% of volume changes a by 0.33% and c by 0.33%.", "The r²SCAN+rVV10 gap changes by −36 meV when squeezed and by +35 meV when stretched, so dE/d ln V is 3.57 eV and dE/dP is −70.1 meV per GPa.", "The gap stays direct, so the least direct gap has nearly the same slope.", "Spin–orbit coupling closes the gap in r²SCAN+rVV10, so these values, which leave it out, may be far off.", "The remaining notes are on the crystal's structure and ground state.", "Another structure of this formula, one from Alexandria in space group Cm, lies 11 meV per atom below the crystal.", "In r²SCAN+rVV10, a gap as narrow as this crystal's is often half the real one, or less."]}, "run_times": {"this_property": ["r²SCAN+rVV10 relaxation in a fixed cell, 5 runs (4 atoms, 360 k-points, 1 step): 8 to 11 s each on 4 vCPUs (AMD EPYC), summing to 45 s.", "r²SCAN+rVV10 single point with band energies, 2 runs (4 atoms, 245 k-points): 9 s (bands at 124 k-points) and 9 s (bands at 101 k-points) on 4 vCPUs (AMD EPYC).", "Together these used 4.2 vCPU-minutes."]}}